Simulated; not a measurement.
{"formula": "Sc5PtZn4", "space_group": "P4/mmm", "property": "relaxed structure and formation energy", "method": {"name": "r²SCAN", "program": "dft", "known_error": "On alloys and other crystals with few anions or none in our tests, it missed measured formation enthalpies by 0.05 eV per atom and volumes by 1.5% on average. Its competing phases and elements may have used any of our builds. Put on one zero, their energies agreed within 0.13 meV per atom in nine of ten, but about one magnetic run in fifty ended in another state."}, "notes": ["A learned potential took the relaxation's first steps, and DFT finished it. No distortion of lower symmetry was looked for, except any that an order of spins or orbitals brings, so the crystal may be unstable against one.", "The values with spin–orbit coupling rest on a further run, with no atom moved. All the others leave it out.", "The hull is built from a list of measured and predicted phases of these elements, in the same method. Most of those were relaxed by a learned potential and then loosely by DFT, which in a few left the potential's cell as it was.", "In our tests the cohesive energies of 22 transition metals missed by 0.4 eV per atom on average, and a compound carries its elements' errors in proportion.", "The states at the Fermi level are averaged over about 0.1 eV.", "A label such as Sc1 counts that element's sites, in the structure's order.", "The formation energy is relative to hcp Sc (ferromagnetic in r²SCAN, unlike the real metal; the moments lower that metal by about 40 meV per Sc atom), fcc Pt and hcp Zn.", "Our list of phases has no other structure of this formula, so none was compared."], "structure": {"cell": {"a": 3.33, "c": 16.498}, "sites": [["Sc", "1a", 0, 0, 0], ["Sc", "2g", 0, 0, 0.2022], ["Sc", "2g", 0, 0, 0.4041], ["Pt", "1d", 0.5, 0.5, 0.5], ["Zn", "2h", 0.5, 0.5, 0.1012], ["Zn", "2h", 0.5, 0.5, 0.301]], "relaxed_in": "r²SCAN", "before_relaxation": {"source": "a calculated one from the Alexandria database", "space_group": "P4/mmm", "cell": {"a": 3.349, "c": 16.562}, "sites": [["Sc", "1a", 0, 0, 0], ["Sc", "2g", 0, 0, 0.2025], ["Sc", "2g", 0, 0, 0.4031], ["Pt", "1d", 0.5, 0.5, 0.5], ["Zn", "2h", 0.5, 0.5, 0.1012], ["Zn", "2h", 0.5, 0.5, 0.3007]]}}, "values": {"formation_energy_eV_per_atom": -0.599, "energy_above_hull_meV_per_atom": 12, "cohesive_energy_eV_per_atom": 3.77, "band_gap_eV": 0.0, "states_at_fermi_level_per_eV_per_atom": 0.67, "unenhanced_sommerfeld_coefficient_mJ_per_K2_per_mol_of_atoms": 1.57, "density_g_per_cm3": 6.18, "volume_Å3_per_atom": 18.3, "magnetic_order": "none", "formation_energy_with_spin_orbit_eV_per_atom": -0.595, "band_gap_with_spin_orbit_eV": 0.0, "states_at_fermi_level_with_spin_orbit_per_eV_per_atom": 0.67, "dimensions_of_bonding": 3, "is_polar": false, "nearest_neighbours_Å": {"Sc–Pt": 2.84, "Sc–Zn": 2.86}, "neighbours": {"Sc1": "8 Zn at 2.89 Å and 6 Sc (4 at 3.33 and 2 at 3.34 Å)", "Sc2": "8 Zn (4 at 2.86 and 4 at 2.88 Å) and 6 Sc (5 at 3.33 and 1 at 3.34 Å)", "Sc3": "4 Pt at 2.84 Å, 4 Zn at 2.90 Å and 6 Sc (1 at 3.17 and 5 at 3.33 Å)", "Pt": "8 Sc at 2.84 Å, 2 Zn at 3.28 Å and 4 Pt at 3.33 Å", "Zn1": "8 Sc (4 at 2.88 and 4 at 2.89 Å) and 6 Zn (1 at 3.30, 4 at 3.33 and 1 at 3.34 Å)", "Zn2": "8 Sc (4 at 2.86 and 4 at 2.90 Å), 1 Pt at 3.28 Å and 5 Zn (1 at 3.30 and 4 at 3.33 Å)"}, "lowest_mixture_of_other_formulas": [{"formula": "Sc6PtZn5", "space_group": "Cmmm", "share_of_atoms": 0.8, "formation_energy_eV_per_atom": -0.579, "structure_is_from": "Alexandria"}, {"formula": "Sc3PtZn2", "space_group": "P-3m1", "share_of_atoms": 0.2, "formation_energy_eV_per_atom": -0.74, "structure_is_from": "Alexandria"}], "energy_above_that_mixture_meV_per_atom": 12}, "notes_on_the_results": {"notes": ["The relaxed crystal is itself among the listed phases, one from Alexandria.", "No lower state came from starting with parallel or opposed spins."]}, "run_times": {"relaxation_and_ground_state": ["The learned potential PET-MAD, first guess at the structure, which DFT may not use (10 atoms): 8 s on 4 vCPUs (AMD EPYC).", "r²SCAN single point, 7 runs (10 atoms): from 11 s (256 k-points, light settings) to 22 s (256 k-points, spin-polarised, light settings) on 4 vCPUs (AMD EPYC), summing to 2.1 min.", "r²SCAN single point, 4 runs (20 atoms, 128 k-points, spin-polarised, light settings): 13 to 15 s each on 16 vCPUs (AMD EPYC), summing to 54 s.", "r²SCAN relaxation (10 atoms, 256 k-points, 4 steps): 11 s on 16 vCPUs (AMD EPYC).", "r²SCAN single point with band energies (10 atoms, 288 k-points, bands at 141 k-points): 11 s on 16 vCPUs (AMD EPYC).", "r²SCAN single point with density of states (10 atoms, 98 k-points, 784-point k-mesh for the density of states): 17 s on 4 vCPUs (AMD EPYC).", "r²SCAN+SOC single point with density of states (10 atoms, 98 k-points, 784-point k-mesh for the density of states): 20 s on 16 vCPUs (AMD EPYC).", "Together these used 36 vCPU-minutes."]}}